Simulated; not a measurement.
{"formula": "Ti6MnGa2", "space_group": "P-62m", "property": "magnetocrystalline anisotropy and orbital moments", "method": {"name": "r²SCAN with spin–orbit coupling, in the projected form, by second variation, summed by tetrahedra, without the spins' canting", "program": "dft", "known_error": "On 20 ferromagnetic metals in our tests, given their measured structures and orders, it had the measured easy direction for 16 and the anisotropy constant within a factor of two for 10, but another order can reverse its sign. r²SCAN has no unique form for spins that can tilt. On 60 random magnets with small cells, in the DFT code but with smearing, older PAW data and coarser k-meshes, the spin–orbit part in its multicollinear form, which we trust less, differed from the projected form's by a median of 21%, and had the other sign for 6."}, "notes": ["The anisotropy is for 0 K, and includes the dipolar energy. We haven't tested the orbital moments against measurements.", "An element's sites are numbered as they come in the structure.", "The remaining notes are on the crystal's structure and ground state.", "r²SCAN can give a metal moments that are too large, or that the real one lacks, and can choose the wrong order."], "caution": "The crystal's structure or ground state is in some doubt; see the notes after the results.", "values": {"anisotropy_constant_MJ_per_m3": -0.047, "anisotropy_energy_meV_per_magnetic_atom": -0.042, "easy_plane_at_right_angles_to": "c", "direction_is_clear_of_the_k_point_error": true, "orbital_moments_μB": {"spins along c": {"Ti1": -0.013, "Mn": 0.011}, "spins along b": {"Ti1": -0.011, "Mn": 0.006}}}, "structure": {"cell": {"a": 7.347, "c": 3.118}, "sites": [["Ti", "3f", 0.3821, 0, 0], ["Ti", "3g", 0.7389, 0, 0.5], ["Mn", "1a", 0, 0, 0], ["Ga", "2d", "1/3", "2/3", 0.5]], "relaxed_in": "r²SCAN", "starting_structure": "a calculated one from the Alexandria database"}, "ground_state": {"method": "r²SCAN", "program": "dft", "energy_above_hull_meV_per_atom": 47, "magnetic_order": "antiferromagnetic"}, "notes_on_the_results": {"notes": ["In the calculated order, spins are opposed in all of the Mn–Mn pairs at 3.12 Å. The real crystal's pattern can be another.", "Spin–orbit coupling is added to the collinear state by second variation. In r²SCAN the spin moments within atomic spheres are Ti1 ±0.77 and ±0.47; Mn ±2.17 μB. The magnetic atoms are taken to be those of Mn.", "The spins lie in the plane at right angles to c. Along c they cost 0.042 meV per magnetic atom more, so K = −0.047 MJ/m³, to within about 0.005 from the k-points and how they are summed. The order has less symmetry than the crystal, and this is for the domain whose spins are reversed by the shortest step along [110] and kept by that along b.", "In meV per magnetic atom, the energy along b less that along c is made of −0.0255 from spin–orbit coupling in second variation with smearing, −0.0092 from removing the smearing and −0.0076 from the dipolar fields between the atoms (without a sample's shape). Half the change in each element's spin–orbit energy is Ti +0.0033, Mn −0.0280, Ga −0.0010. That splits what two elements cause together equally between them, and would add up to the first part if second order were exact.", "Orbital moments are means over a site's atoms, projected on orthogonalised (Löwdin) atomic orbitals, in second variation, and positive where parallel to the atom's spin.", "The dipolar part is summed over the spin density of the run without spin–orbit coupling. It leaves out each atom's field on itself, taking an atom to be all the points that lie nearest to it. With touching spheres as the atoms, it would be −0.0062 meV per magnetic atom, in place of −0.0076.", "In its projected form, r²SCAN sees the spin density only along the direction that is being tested, so a tilt of the spins away from that direction has no exchange field. Symmetry lets the spins cant when they lie along some of these directions. The projected form leaves out the energy of that canting, which can exceed the whole anisotropy, and reverse its sign.", "The finest k-mesh has 1,080 points. The directions' energies are summed on it by tetrahedra, which have no smearing but converge more slowly with the k-mesh. The density, the spin and orbital moments and the elements' shares have a Gaussian smearing of 0.1 eV. The PAW data and the cutoff, of 528 eV, are the defaults of the DFT code.", "The remaining notes are on the crystal's structure and ground state.", "In its magnetic order, a distortion shifts atoms by up to 0.01 Å, which is averaged out in the structure that is given."]}, "run_times": {"this_property": ["r²SCAN single point (18 atoms, 135 k-points, spin-polarised): 68 s on 8 vCPUs (Intel Xeon).", "NumPy and SciPy, dipolar sum over the spin density: 10 s on 8 vCPUs (Intel Xeon).", "r²SCAN single point with force-theorem magnetic anisotropy, continued from the converged state (18 atoms, 135 k-points, 1,080-point k-mesh for the non-self-consistent bands, spin-polarised): 12 min on 8 vCPUs (Intel Xeon).", "Together these used 1.7 vCPU-hours."]}}